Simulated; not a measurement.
{"formula": "Cs2RbCoH6", "space_group": "Fm-3m", "property": "relaxed structure and formation energy", "method": {"name": "r²SCAN", "program": "dft", "known_error": "On compounds other than oxides and halides in our tests, it missed measured formation enthalpies by 0.06 eV per atom and volumes by 1.6% on average. Its competing phases and elements may have used any of our builds. Put on one zero, their energies agreed within 0.13 meV per atom in nine of ten, but about one magnetic run in fifty ended in another state."}, "notes": ["A learned potential took the relaxation's first steps, and DFT finished it. No distortion of lower symmetry was looked for, except any that an order of spins or orbitals brings, so the crystal may be unstable against one.", "The hull is built from a list of measured and predicted phases of these elements, in the same method. Most of those were relaxed by a learned potential and then loosely by DFT, which in a few left the potential's cell as it was.", "In our tests the cohesive energies of 22 transition metals missed by 0.4 eV per atom on average, and a compound carries its elements' errors in proportion.", "The formation energy leaves out zero-point energy, which matters with so much hydrogen.", "Our list of phases has no other structure of this formula, so none was compared.", "The gap in r²SCAN is typically 20 to 30% too narrow, by our tests."], "values": {"formation_energy_eV_per_atom": -0.273, "energy_above_hull_meV_per_atom": 0, "cohesive_energy_eV_per_atom": 2.36, "band_gap_eV": 2.32, "gap_is_direct": false, "least_direct_gap_eV": 2.37, "density_g_per_cm3": 4.1, "volume_Å3_per_atom": 16.84, "magnetic_order": "none", "dimensions_of_bonding": 3, "is_polar": false, "nearest_neighbours_Å": {"Co–H": 1.57, "Rb–H": 2.81, "Cs–H": 3.16}, "neighbours": {"Cs": "12 H at 3.16 Å", "Rb": "6 H at 2.81 Å [RbH₆ octahedron]", "Co": "6 H at 1.57 Å [CoH₆ octahedron]", "H": "1 Co at 1.57 Å, 1 Rb at 2.81 Å and 4 Cs at 3.16 Å"}, "shortest_distances_of_other_pairs_Å": {"Cs–Rb": 3.8, "Cs–Co": 3.8}, "lowest_mixture_of_other_formulas": [{"formula": "Cs3CoH6", "space_group": "Fm-3m", "share_of_atoms": 0.667, "formation_energy_eV_per_atom": -0.269, "structure_is_from": "Alexandria"}, {"formula": "Rb3CoH6", "space_group": "Fm-3m", "share_of_atoms": 0.333, "formation_energy_eV_per_atom": -0.272, "structure_is_from": "Alexandria"}], "energy_above_that_mixture_meV_per_atom": -3}, "structure": {"cell": {"a": 8.766}, "sites": [["Cs", "8c", 0.25, 0.25, 0.25], ["Rb", "4a", 0, 0, 0], ["Co", "4b", 0.5, 0.5, 0.5], ["H", "24e", 0.321, 0, 0]], "relaxed_in": "r²SCAN", "before_relaxation": {"source": "a calculated one from the Alexandria database", "space_group": "Fm-3m", "cell": {"a": 8.792}, "sites": [["Cs", "8c", 0.25, 0.25, 0.25], ["Rb", "4a", 0, 0, 0], ["Co", "4b", 0.5, 0.5, 0.5], ["H", "24e", 0.3205, 0, 0]]}}, "notes_on_the_results": {"notes": ["The formation energy is relative to bcc Cs, bcc Rb, ferromagnetic fcc Co (lower in r²SCAN than its usual form) and H₂ molecules.", "No moments survive from a start with parallel spins.", "The band gap is indirect, from Γ to X. The least direct gap lies at X."]}, "run_times": {"relaxation_and_ground_state": ["The learned potential PET-OMat, first guess at the structure, which DFT may not use (10 atoms): 8 s on 4 vCPUs (AMD EPYC).", "r²SCAN single point, 2 runs (10 atoms): 3 s (6×6×6 k-mesh) and 7 s (4×4×4 k-mesh, spin-polarised) on 4 vCPUs.", "r²SCAN relaxation (10 atoms, 4×4×4 k-mesh, 4 steps): 4 s on 4 vCPUs (AMD EPYC).", "r²SCAN single point with band energies, 2 runs (10 atoms, 4×4×4 k-mesh): 3 s (bands at 13 k-points) and 4 s (bands at 32 k-points) on 4 vCPUs (AMD EPYC).", "Together these used 1.9 vCPU-minutes."]}}